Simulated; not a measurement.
{"material": "amorphous SiO₂/largely crystalline HfO₂ with an oxide layer of 75% Dy and 25% Ta", "family": "dipole layers between amorphous silica and largely crystalline hafnia", "design": {"dopant": "Dy", "codopant": "Ta", "share": 25}, "added_cations_1e14_per_cm2": {"Dy": 5.44, "Ta": 1.81}, "method": "Learned potentials made this structure. NEP89 quenched the two films, and PET-MAD relaxed them, and then, with every mass set to 25 u, melted the middle of the stack at 5000 K, held it at 3200 K for 4.5 ps, cooled it to 1400 K in 9 ps and then to 100 K, and relaxed it. r²SCAN in our DFT code at 500 eV (PAW, Γ point, dipole correction) then relaxed it for up to 12 steps, towards 0.12 eV/Å. Atoms tagged 0 stayed where the potentials put them, and those tagged 2 moved as one body. The undoped stacks' and crystalline oxides' values were calculated beforehand in our DFT code, with the same PAW files. A threshold shift is the vacuum step of a blank, which is the same stack with a layer of HfO₂, less this stack's. The learned potential is poor for open 4f shells, so it melted Y in place of Dy, and only the DFT relaxation tells the two apart. There Dy is trivalent, with its 4f electrons held in the core, so their levels are left out of the gap.", "check_against_measurements": "This method missed its check: for six elements, differences between mean shifts were 0.32 V off, where 0.25 was allowed and predicting no change gives 0.44. That supports a large change's direction, and not its size. The other quantities are unchecked. Measured with Dy alone, in other stacks: about −0.25 V from a 1 nm cap, of which an unknown share reached the interface (Van Elshocht et al., Journal of Vacuum Science and Technology B 27, 209, 2009).", "limits": "There is no silicon channel, gate metal or fixed charge, and the layer was put at the interface by hand. The potentials have no explicit long-range electrostatics. PET-MAD's energies favour large dipoles more than r²SCAN's do, so it probably exaggerates differences between layers. The slab's free faces can set its gap. The melt's height is fixed by an assumed volume for each oxide, which the added thickness mostly repeats.", "note": "This is one small glass. Its step scatters from glass to glass by 0.6 to 1.2 V, depending on the layer, so only the mean of many is a prediction. A state's shares are as our DFT code divides it among the atoms, and another division would give other shares.", "caution": "Some of these results are doubtful; see the notes after them.", "zero_of_the_shifts": "The blank only adds HfO₂ to HfO₂, which should shift nothing, yet its vacuum step lies 0.26 ± 0.05 V from that of the stack with no layer, for an unknown cause. So the zero of these shifts is unsure by about that much, and those from the blank were mostly more negative than the measured ones.", "threshold_shift_of_all_cells_V": {"mean": -0.302, "standard_error": 0.072, "cells": 127, "mean_from_the_stack_with_no_layer": -0.039}, "r2SCAN": {"vacuum_step_hafnia_less_silica_eV": -0.169, "slab_gap_eV": 3.904, "highest_filled_state_shares": {"O": 0.95, "Si": 0.0, "Hf": 0.05, "Dy": 0.0, "Ta": 0.0}, "lowest_empty_state_shares": {"O": 0.66, "Si": 0.14, "Hf": 0.01, "Dy": 0.15, "Ta": 0.04}, "threshold_shift_V": -1.254, "largest_force_left_eV_per_angstrom": 0.095, "dopants": {"Dy": {"effective_coordination_number": 5.13, "oxygen_bond_angstrom": 2.263, "share_of_its_oxygens_on_Si": 0.46, "share_of_its_oxygens_on_Hf": 0.5}, "Ta": {"effective_coordination_number": 5.68, "oxygen_bond_angstrom": 1.98, "share_of_its_oxygens_on_Si": 0.17, "share_of_its_oxygens_on_Hf": 0.67}}, "Si_O_Si_bridges": 43, "oxygens_on_one_Si": 10, "O_O_bonds": 0}, "structure_from_the_learned_potentials": {"cell_angstrom": [10.5, 10.5, 29.0], "elements": "O O Si O O O O O O Si Si O Si Si Si O O O Si O O O Si O O O Si Si O O Si O O O Si O Si O O Si O O O O O Si O Si O Si Si O O Si Si Si O O O O O Si O O O O Si Si O O O O Hf Hf O Hf O O Hf O Hf O O Hf Hf O Hf O Hf O O O O O O Hf O O O O O Hf O Hf O O Hf Hf O O Hf O O O O O O O O O Hf O O O O Hf O O Hf Hf Hf O O Hf O Hf Hf O O O O O Hf O O Dy O Ta O Dy O Dy O O O O Ta O O O Dy O O Dy Dy O", "tags": "1000010001111101010001000001111010010001110111011001110010010001001010101112121211112221212222111111221111212121222121221211221211112222222211221111111111111111111111", "positions_angstrom": [[5.227, 4.357, 10.099], [2.27, 1.735, 8.31], [4.449, 5.534, 6.112], [8.019, 7.15, 5.119], [8.524, 3.012, 6.344], [10.09, 5.744, 10.343], [5.318, 6.712, 5.371], [0.569, 9.319, 8.559], [6.514, 10.289, 7.61], [2.659, 0.739, 9.555], [2.88, 7.343, 11.797], [5.921, 8.398, 9.687], [8.951, 6.27, 15.27], [1.467, 10.207, 12.111], [6.81, 8.898, 8.427], [5.786, 3.456, 14.872], [5.598, 1.404, 5.746], [8.33, 9.065, 9.053], [6.651, 0.181, 6.011], [6.735, 7.722, 7.317], [9.37, 0.597, 7.763], [0.043, 10.083, 12.792], [8.494, 4.187, 7.456], [1.124, 5.967, 8.235], [9.398, 8.479, 6.81], [2.342, 7.92, 7.088], [1.857, 1.486, 6.722], [10.112, 3.998, 9.995], [3.624, 1.564, 10.61], [2.422, 6.152, 12.838], [6.263, 2.678, 13.478], [7.057, 4.287, 8.157], [4.683, 5.101, 12.633], [2.818, 5.676, 6.018], [5.484, 4.293, 8.501], [10.302, 6.134, 16.181], [4.62, 2.615, 6.244], [8.17, 0.663, 5.575], [8.886, 5.684, 7.04], [6.045, 7.841, 11.216], [2.187, 8.727, 12.188], [6.692, 6.215, 11.32], [1.88, 10.378, 6.49], [4.484, 7.602, 11.672], [9.355, 3.487, 11.277], [1.187, 5.746, 9.802], [4.791, 5.529, 7.707], [3.24, 4.808, 13.291], [7.048, 8.671, 12.093], [1.972, 9.331, 7.723], [1.638, 6.504, 6.768], [7.554, 1.872, 13.905], [9.139, 7.043, 13.789], [5.775, 4.864, 11.515], [9.27, 1.555, 6.44], [6.573, 7.714, 5.697], [2.271, 6.758, 10.397], [0.367, 1.914, 6.163], [4.869, 4.063, 5.512], [4.976, 1.918, 12.836], [4.868, 2.918, 7.846], [9.285, 6.987, 6.158], [3.149, 9.836, 8.715], [6.776, 3.83, 12.309], [9.59, 3.572, 8.484], [6.321, 9.27, 5.225], [3.46, 1.909, 12.222], [9.541, 9.507, 8.066], [1.462, 0.264, 10.569], [3.066, 2.214, 5.925], [1.27, 4.105, 10.011], [0.346, 6.641, 5.767], [4.832, 4.609, 19.569], [8.181, 4.139, 19.781], [6.346, 3.101, 19.845], [3.117, 0.666, 22.343], [6.68, 0.241, 20.208], [8.366, 9.758, 21.865], [5.116, 9.069, 19.788], [6.615, 7.353, 23.878], [10.058, 1.75, 18.45], [2.977, 2.882, 16.416], [3.123, 8.481, 19.727], [6.521, 1.45, 18.583], [10.116, 5.914, 22.355], [3.112, 4.539, 23.828], [8.37, 3.249, 23.451], [6.904, 8.164, 19.955], [4.868, 8.5, 23.449], [6.657, 5.583, 20.156], [1.368, 7.03, 22.062], [4.865, 1.784, 22.058], [4.867, 7.032, 22.06], [3.114, 9.79, 23.811], [6.274, 8.698, 17.48], [8.522, 9.39, 19.839], [3.616, 5.141, 17.582], [10.113, 0.424, 20.214], [10.242, 5.653, 20.281], [10.196, 8.296, 20.09], [10.115, 7.352, 23.877], [3.117, 5.913, 22.355], [2.769, 0.586, 20.106], [1.474, 4.206, 19.829], [3.044, 0.353, 16.406], [10.024, 3.156, 19.914], [6.616, 5.916, 22.352], [3.065, 1.54, 18.198], [10.12, 2.099, 23.871], [4.79, 0.102, 18.435], [8.367, 8.503, 23.45], [8.16, 2.696, 18.181], [8.372, 4.508, 21.872], [1.371, 1.783, 22.053], [1.362, 9.755, 21.864], [8.541, 5.504, 18.338], [6.619, 9.795, 23.821], [4.935, 7.007, 18.847], [4.872, 9.756, 21.865], [10.121, 4.542, 23.829], [1.361, 9.59, 19.766], [3.116, 2.096, 23.878], [6.034, 4.906, 17.41], [1.269, 5.513, 18.231], [4.862, 4.506, 21.872], [4.866, 3.249, 23.453], [8.664, 8.143, 18.067], [6.617, 4.542, 23.823], [2.989, 7.014, 18.214], [6.881, 6.763, 18.126], [10.159, 6.775, 18.603], [3.058, 5.664, 20.206], [8.365, 7.032, 22.06], [10.118, 0.664, 22.345], [6.616, 2.102, 23.874], [1.367, 8.499, 23.449], [6.616, 0.667, 22.346], [3.119, 7.35, 23.881], [10.116, 9.793, 23.82], [8.368, 1.783, 22.058], [1.079, 0.274, 18.062], [1.338, 2.807, 18.3], [1.369, 3.248, 23.451], [1.367, 4.504, 21.87], [6.964, 9.388, 14.97], [8.625, 9.247, 13.479], [10.092, 2.568, 16.429], [7.93, 9.462, 16.597], [1.181, 8.142, 18.07], [4.881, 9.8, 16.212], [4.999, 2.53, 17.628], [1.412, 9.453, 16.325], [6.852, 0.778, 16.592], [3.273, 4.803, 14.893], [7.72, 6.953, 16.081], [9.606, 9.505, 15.673], [4.542, 3.98, 16.377], [3.336, 8.135, 16.555], [8.518, 0.158, 18.214], [2.795, 3.367, 12.632], [1.165, 4.133, 16.438], [2.537, 0.735, 12.878], [8.617, 4.739, 14.647], [8.026, 2.854, 15.859], [8.708, 5.219, 12.441], [3.359, 3.189, 19.642]]}, "structure_after_r2SCAN": {"cell_angstrom": [10.5, 10.5, 29.0], "elements": "O O Si O O O O O O Si Si O Si Si Si O O O Si O O O Si O O O Si Si O O Si O O O Si O Si O O Si O O O O O Si O Si O Si Si O O Si Si Si O O O O O Si O O O O Si Si O O O O Hf Hf O Hf O O Hf O Hf O O Hf Hf O Hf O Hf O O O O O O Hf O O O O O Hf O Hf O O Hf Hf O O Hf O O O O O O O O O Hf O O O O Hf O O Hf Hf Hf O O Hf O Hf Hf O O O O O Hf O O Dy O Ta O Dy O Dy O O O O Ta O O O Dy O O Dy Dy O", "tags": "1000010001111101010001000001111010010001110111011001110010010001001010101112121211112221212222111111221111212121222121221211221211112222222211221111111111111111111111", "positions_angstrom": [[5.166, 4.352, 10.076], [2.27, 1.735, 8.31], [4.449, 5.534, 6.112], [8.019, 7.15, 5.119], [8.524, 3.012, 6.344], [10.122, 5.668, 10.33], [5.318, 6.712, 5.371], [0.569, 9.319, 8.559], [6.514, 10.289, 7.61], [2.676, 0.733, 9.534], [2.91, 7.344, 11.759], [5.883, 8.396, 9.638], [9.068, 6.09, 15.069], [1.516, 10.225, 12.072], [6.81, 8.898, 8.427], [5.915, 3.357, 14.656], [5.598, 1.404, 5.746], [8.331, 9.058, 9.047], [6.651, 0.181, 6.011], [6.735, 7.722, 7.317], [9.37, 0.597, 7.763], [0.102, 10.067, 12.739], [8.494, 4.187, 7.456], [1.124, 5.967, 8.235], [9.398, 8.479, 6.81], [2.342, 7.92, 7.088], [1.857, 1.486, 6.722], [10.2, 3.924, 9.97], [3.686, 1.536, 10.525], [2.478, 6.138, 12.786], [6.371, 2.577, 13.282], [7.057, 4.287, 8.157], [4.779, 5.12, 12.63], [2.818, 5.676, 6.018], [5.484, 4.293, 8.501], [10.425, 5.977, 15.957], [4.62, 2.615, 6.244], [8.17, 0.663, 5.575], [8.886, 5.684, 7.04], [6.059, 7.801, 11.148], [2.256, 8.746, 12.15], [6.71, 6.19, 11.193], [1.88, 10.378, 6.49], [4.509, 7.572, 11.627], [9.5, 3.348, 11.245], [1.211, 5.725, 9.794], [4.791, 5.529, 7.707], [3.309, 4.79, 13.204], [7.076, 8.639, 11.981], [1.972, 9.331, 7.723], [1.638, 6.504, 6.768], [7.66, 1.754, 13.654], [9.228, 6.891, 13.594], [5.798, 4.856, 11.458], [9.27, 1.555, 6.44], [6.573, 7.714, 5.697], [2.269, 6.771, 10.368], [0.367, 1.914, 6.163], [4.869, 4.063, 5.512], [5.051, 1.854, 12.68], [4.868, 2.918, 7.846], [9.285, 6.987, 6.158], [3.149, 9.836, 8.715], [6.822, 3.772, 12.13], [9.59, 3.572, 8.484], [6.321, 9.27, 5.225], [3.525, 1.9, 12.125], [9.541, 9.507, 8.066], [1.473, 0.282, 10.532], [3.066, 2.214, 5.925], [1.351, 4.087, 9.946], [0.346, 6.641, 5.767], [4.972, 4.316, 19.33], [8.339, 3.891, 19.511], [6.5, 2.827, 19.597], [3.263, 0.396, 22.06], [6.816, -0.038, 19.921], [8.512, 9.488, 21.582], [5.275, 8.807, 19.494], [6.761, 7.083, 23.595], [10.203, 1.497, 18.19], [3.112, 2.629, 16.134], [3.27, 8.235, 19.46], [6.647, 1.208, 18.332], [10.262, 5.644, 22.072], [3.258, 4.27, 23.545], [8.516, 2.979, 23.168], [7.06, 7.884, 19.71], [5.014, 8.231, 23.166], [6.8, 5.318, 19.875], [1.514, 6.76, 21.779], [5.011, 1.515, 21.775], [5.013, 6.762, 21.777], [3.26, 9.52, 23.528], [6.421, 8.496, 17.284], [8.666, 9.121, 19.581], [3.76, 4.873, 17.401], [10.262, 0.165, 19.929], [10.374, 5.384, 19.992], [10.34, 8.033, 19.822], [10.261, 7.082, 23.594], [3.263, 5.643, 22.072], [2.896, 0.328, 19.805], [1.618, 3.945, 19.554], [3.173, 0.081, 16.123], [10.177, 2.895, 19.646], [6.762, 5.646, 22.069], [3.19, 1.267, 17.906], [10.266, 1.83, 23.588], [4.92, -0.137, 18.141], [8.513, 8.234, 23.166], [8.303, 2.445, 17.936], [8.518, 4.238, 21.589], [1.517, 1.514, 21.77], [1.508, 9.486, 21.581], [8.687, 5.253, 18.061], [6.765, 9.526, 23.538], [5.077, 6.793, 18.559], [5.018, 9.487, 21.582], [10.267, 4.272, 23.546], [1.502, 9.335, 19.489], [3.262, 1.826, 23.595], [6.178, 4.639, 17.195], [1.406, 5.258, 17.957], [5.008, 4.236, 21.589], [5.012, 2.979, 23.17], [8.804, 7.904, 17.8], [6.763, 4.273, 23.54], [3.13, 6.759, 17.977], [7.015, 6.507, 17.884], [10.3, 6.528, 18.327], [3.202, 5.412, 19.929], [8.511, 6.763, 21.777], [10.264, 0.395, 22.062], [6.762, 1.833, 23.591], [1.513, 8.23, 23.166], [6.762, 0.397, 22.063], [3.265, 7.08, 23.598], [10.262, 9.524, 23.537], [8.514, 1.514, 21.775], [1.206, 0.013, 17.766], [1.476, 2.553, 18.019], [1.515, 2.979, 23.168], [1.513, 4.235, 21.586], [7.062, 9.17, 14.769], [8.721, 9.098, 13.321], [10.216, 2.341, 16.162], [8.054, 9.265, 16.393], [1.332, 7.89, 17.809], [5.009, 9.506, 15.951], [5.129, 2.29, 17.375], [1.55, 9.174, 16.055], [7.016, 0.586, 16.332], [3.301, 4.685, 14.789], [7.796, 6.708, 15.849], [9.708, 9.255, 15.445], [4.666, 3.749, 16.175], [3.481, 7.871, 16.298], [8.648, -0.078, 17.969], [2.892, 3.384, 12.462], [1.301, 3.883, 16.183], [2.58, 0.765, 12.802], [8.768, 4.558, 14.442], [8.158, 2.662, 15.653], [8.748, 5.096, 12.309], [3.493, 2.922, 19.375]]}, "notes_on_the_results": {"known_limit": "Where our DFT code holds a lanthanide's 4f shell in the core, it uses pslibrary's PAW files with an added f projector. That projector was set by agreement with VASP, so a repeat in VASP isn't wholly independent. "}, "run_times": ["melt and quench of 2 cells with the learned potential PET-MAD, 64 runs (166 atoms): 2,088 to 6,981 s each on 4 vCPUs (AMD EPYC, Intel Xeon).", "r²SCAN relaxation in our DFT code, 127 runs (166 atoms): 126 to 1,321 s each on 16 vCPUs (AMD EPYC, Intel Xeon).", "HSE06 single point in our DFT code, 4 runs (166 atoms): 553 to 970 s each on 16 vCPUs (AMD EPYC, Intel Xeon)."]}